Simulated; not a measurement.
{"formula": "BaGeO3", "space_group": "P-62m", "property": "relaxed structure and formation energy", "method": {"name": "r²SCAN", "program": "dft", "known_error": "On oxides and halides in our tests, it missed measured formation enthalpies by 0.07 eV per atom and volumes by 1% on average. Its competing phases and elements may have used any of our builds. Put on one zero, their energies agreed within 0.13 meV per atom in nine of ten, but about one magnetic run in fifty ended in another state."}, "notes": ["A learned potential took the relaxation's first steps, and DFT finished it. No distortion of lower symmetry was looked for, except any that an order of spins or orbitals brings, so the crystal may be unstable against one.", "The hull is built from a list of measured and predicted phases of these elements, in the same method. Most of those were relaxed by a learned potential and then loosely by DFT, which in a few left the potential's cell as it was.", "A label such as O1 counts that element's sites, in the structure's order.", "The formation energy is relative to bcc Ba, diamond Ge and O₂ molecules.", "The gap in r²SCAN is typically 20 to 30% too narrow, by our tests."], "caution": "Some of these results are doubtful; see the notes after them.", "structure": {"cell": {"a": 7.327, "c": 5.81}, "sites": [["Ba", "3f", 0.3365, 0, 0], ["Ge", "3g", 0.7412, 0, 0.5], ["O", "3g", 0.229, 0, 0.5], ["O", "6i", 0.6428, 0, 0.2316]], "relaxed_in": "r²SCAN", "before_relaxation": {"source": "a calculated one from the Alexandria database", "space_group": "P-62m", "cell": {"a": 7.456, "c": 5.854}, "sites": [["Ba", "3f", 0.3379, 0, 0], ["Ge", "3g", 0.7428, 0, 0.5], ["O", "3g", 0.2295, 0, 0.5], ["O", "6i", 0.6452, 0, 0.2306]]}}, "values": {"formation_energy_eV_per_atom": -2.425, "energy_above_hull_meV_per_atom": 77, "cohesive_energy_eV_per_atom": 5.31, "band_gap_eV": 3.93, "gap_is_direct": true, "least_direct_gap_eV": 3.93, "density_g_per_cm3": 4.76, "volume_Å3_per_atom": 18.01, "magnetic_order": "none", "dimensions_of_bonding": 3, "is_polar": false, "nearest_neighbours_Å": {"Ge–O": 1.72, "Ba–O": 2.62}, "neighbours": {"Ba": "8 O (2 at 2.62, 4 at 2.88 and 2 at 3.01 Å)", "Ge": "4 O (2 at 1.72 and 2 at 1.80 Å) [GeO₄ tetrahedron, angles 104 to 130°]", "O1": "2 Ge at 1.80 Å (132° apart) and 2 Ba at 3.01 Å", "O2": "1 Ge at 1.72 Å and 3 Ba (1 at 2.62 and 2 at 2.88 Å)"}, "shortest_distances_of_other_pairs_Å": {"Ge–Ge": 3.28, "Ba–Ge": 3.67}, "lowest_mixture_of_other_formulas": [{"formula": "Ba2GeO4", "space_group": "P2_1/c", "share_of_atoms": 0.6, "formation_energy_eV_per_atom": -2.717, "structure_is_from": "the Materials Project"}, {"formula": "BaGe4O9", "space_group": "P321", "share_of_atoms": 0.4, "formation_energy_eV_per_atom": -2.097, "structure_is_from": "the Materials Project"}], "energy_above_that_mixture_meV_per_atom": 44}, "measured": ["Measured on BaGeO3 (hexagonal): density 4.73 g/cm³."], "notes_on_the_results": {"notes": ["Through its 8 O, Ba shares edges with 6 Ba and 4 Ge, and corners with 2 Ba and 2 Ge. Through its 4 O, Ge shares edges with 4 Ba, and corners with 2 Ba and 2 Ge (Ge–O–Ge 132°).", "The crystal lies 77 meV per atom above another structure of this formula, one from OQMD in space group C2/c. That structure has a formation energy of −2.502 eV per atom and 18.3 Å³ per atom, and is listed with 30 atoms in its primitive cell. On its own mesh of k-points, that structure's gap is 4.3 eV in r²SCAN.", "Another structure of this formula, one from the Materials Project in space group P2_12_12_1, lies 62 meV per atom below the crystal.", "No moments survive from a start with parallel spins.", "The band gap is direct, at Γ."]}, "run_times": {"relaxation_and_ground_state": ["The learned potential PET-MAD, first guess at the structure, which DFT may not use (15 atoms): 13 s on 4 vCPUs (AMD EPYC).", "r²SCAN single point, 2 runs (15 atoms): 20 s (175 k-points) and 21 s (4×4×4 k-mesh, spin-polarised) on 4 vCPUs (Intel Xeon).", "r²SCAN relaxation (15 atoms, 4×4×4 k-mesh, 5 steps): 14 s on 4 vCPUs (AMD EPYC).", "r²SCAN single point with band energies, 2 runs (15 atoms, 4×4×4 k-mesh): 13 s (bands at 3 k-points) and 30 s (bands at 40 k-points) on 4 vCPUs (Intel Xeon).", "Together these used 7.4 vCPU-minutes."]}}